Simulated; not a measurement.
{"formula": "Ga2Al2Sn", "space_group": "P4/mbm", "property": "optical response and colour of a metal", "method": {"name": "r²SCAN", "program": "dft", "known_error": "In our tests on 21 metals, its reflectance near 633 nm missed the measured one by 4 percentage points in the median, but by 19 to 28 in copper, TiN and AuAl₂, and in an earlier test by 38 in VN."}, "notes": ["The spectrum is that of independent particles, without local fields or spin–orbit coupling. The free electrons' damping isn't calculated, but taken as 0.1 eV. The transitions between bands are smeared by 0.1 eV, and their lifetimes, which would smooth peaks and dips, are left out.", "A reflectance is a flat surface's at normal incidence, and the colour is that of its mirror reflection in daylight. They and ε are means over polarisations. The film is free-standing and has that mean ε, and the sunlight is AM1.5G. The sphere is far smaller than the wavelength, and a value for a range is a mean over photon energy.", "The lowest plasmon is taken as the first energy at which ε₁ rises through zero with an ε₂ under 2, or under 5 if that zero is sharp. The strongest peak of energy loss can lie far higher. Over 8 eV ε₁ often grazes zero, so the plasmon can be many eV wide, and another zero could have counted. Its energy hasn't been tested against measurement.", "The remaining notes are on the crystal's structure and ground state.", "r²SCAN puts grey tin, the reference for Sn, about 0.1 eV per atom too far below white tin, the metal (against the real difference in Mehl et al., arXiv:2010.07168). So a metal's formation energy can be about 0.1 eV too high for each Sn atom, as our fit to measured intermetallics also finds, with a wide scatter. That changes its energy above the hull only where elemental Sn is a competing phase."], "values": {"unscreened_plasma_energy_of_free_electrons_eV": 9.28, "least_unscreened_plasma_energy_over_polarisations_eV": 8.35, "polarisation_of_plasmon_and_onset": "along c", "lowest_plasmon_eV": 14.29, "interband_onset_eV": null, "reflectance_percent": {"450 nm": 90, "550 nm": 91, "633 nm": 92, "650 nm": 92}, "permittivity_at_633_nm": {"ε1": -56, "ε2": 20}, "interband_ε2": {"0.5 eV": 222, "0.75 eV": 157, "1 eV": 110, "1.25 eV": 65, "1.5 eV": 45, "2 eV": 18, "3 eV": 6.5, "5 eV": 1.3}, "plasmonic_quality_−ε1/ε2_at_633_nm": 2.8, "colour_CIELAB": {"L*": 97, "a*": 0, "b*": 1, "C*": 1}, "sunlight_absorbed_by_an_opaque_piece_percent": 9, "daylight_through_a_10_nm_film_percent": 9, "width_of_hyperbolic_range_eV": 0.0, "absorption_of_a_small_sphere_in_water_um2_per_um3": {"400 to 700 nm": 2.6, "700 to 1350 nm": 0.62}, "mean_interband_ε2_from_800_to_2500_nm": 112}, "structure": {"cell": {"a": 8.053, "c": 2.947}, "sites": [["Ga", "4g", 0.1635, 0.6635, 0], ["Al", "4h", 0.3694, 0.8694, 0.5], ["Sn", "2a", 0, 0, 0]], "relaxed_in": "r²SCAN", "starting_structure": "a calculated one from the Alexandria database"}, "ground_state": {"method": "r²SCAN", "program": "dft", "energy_above_hull_meV_per_atom": 164, "magnetic_order": "none"}, "notes_on_the_results": {"notes": ["The free electrons' plasma energy is 9.28 eV (8.3 across c and 10.9 along c). The plasmon is given for light polarised along c, where the crystal conducts best. With the transitions between bands, the lowest plasmon lies at 14.29 eV, where that polarisation's ε₁ rises through zero and ε₂, with the free electrons' part, is 0.07.", "For light polarised along c, the ε₂ of the transitions between bands is already over 1 at 0.3 eV, the lowest energy that is looked at, so no onset is given. A clear window, in which it stays under 1 just above the plasmon, is looked for only where the plasmon lies under 5 eV.", "At 633 nm, depending on the polarisation, it reflects 91% across c and 93% along c, a contrast of 2 points.", "The absorption of a small sphere of it in water has no strong, clear peak between 0.5 and 5 eV, but rises to 25 μm² per μm³ by 5 eV. The sphere's plasmon needs ε₁ near −3.5 and a small ε₂."]}, "run_times": {"this_property": ["r²SCAN single point with independent-particle optics (10 atoms, 324 k-points, 106 bands, k·p interpolation between the k-points): 2.2 min on 4 vCPUs (AMD EPYC)."]}}